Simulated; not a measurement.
{"formula": "Y2IrAu3Al4", "space_group": "P-4m2", "property": "electric field gradients and quadrupole couplings", "method": {"name": "r²SCAN", "program": "dft", "known_error": "These runs use's own PAW data, which differ from the ground state's."}, "notes": ["The gradients are for atoms at rest. Vzz is the tensor's principal value of largest size. A coupling is the size of eQVzz/h, for the isotope's tabulated quadrupole moment Q (Stone, IAEA, INDC(NDS)-0833, 2021). A site's number counts its element's sites in the structure's order.", "Spin–orbit coupling is left out, which can move the gradients at and beside Ir and Au. In our tests it moved some heavy elements' by next to nothing, and Bi's in Bi₂Se₃ by over half.", "At Y, Ir, Al1, Al2 and Al3, a coarser mesh of k-points may change the gradient by up to a quarter, or by 0.04 × 10²¹ V/m² where it is small."], "values": {"sites": {"Y": {"Vzz_1e21_V_per_m2": 3.03, "asymmetry": 0.55}, "Ir": {"Vzz_1e21_V_per_m2": -16.0, "asymmetry": 0.0, "isotope": "191Ir", "quadrupole_coupling_size_MHz": 316, "highest_NQR_line_MHz": 158}, "Au1": {"Vzz_1e21_V_per_m2": 6.21, "asymmetry": 0.0, "Vzz_axis": "along c", "isotope": "197Au", "quadrupole_coupling_size_MHz": 82.1, "highest_NQR_line_MHz": 41.0}, "Au2": {"Vzz_1e21_V_per_m2": 5.44, "asymmetry": 0.58, "Vzz_axis": "along c (towards a neighbouring Al)", "isotope": "197Au", "quadrupole_coupling_size_MHz": 72.0, "highest_NQR_line_MHz": 37.9}, "Al1": {"Vzz_1e21_V_per_m2": -0.38, "asymmetry": 0.0, "isotope": "27Al", "quadrupole_coupling_size_MHz": 1.34, "highest_NQR_line_MHz": 0.403}, "Al2": {"Vzz_1e21_V_per_m2": -0.51, "asymmetry": 0.0, "isotope": "27Al", "quadrupole_coupling_size_MHz": 1.81, "highest_NQR_line_MHz": 0.544}, "Al3": {"Vzz_1e21_V_per_m2": 1.41, "asymmetry": 0.26, "isotope": "27Al", "quadrupole_coupling_size_MHz": 4.99, "highest_NQR_line_MHz": 1.48}}}, "structure": {"cell": {"a": 4.22, "c": 10.61}, "sites": [["Y", "2g", 0, 0.5, 0.2455], ["Ir", "1a", 0, 0, 0], ["Au", "1b", 0.5, 0.5, 0], ["Au", "2g", 0, 0.5, 0.639], ["Al", "1c", 0.5, 0.5, 0.5], ["Al", "1d", 0, 0, 0.5], ["Al", "2g", 0, 0.5, 0.8723]], "relaxed_in": "r²SCAN", "starting_structure": "a calculated one from the Alexandria database"}, "ground_state": {"method": "r²SCAN", "program": "dft", "energy_above_hull_meV_per_atom": 69, "magnetic_order": "none"}, "notes_on_the_results": {"notes": ["By Löwdin's projections in the DFT code, Au1's d orbitals hold 9.53 electrons, and dxy + dx²−y² − (dxz + dyz)/2 − dz² is −0.02, with z along the axis of Vzz; Au2's d orbitals hold 9.53 electrons, and dxy + dx²−y² − (dxz + dyz)/2 − dz² is +0.01, with z along the axis of Vzz. These counts move charge from anions to cations, so they compare only between sites with like neighbours, and to about 0.03 electron. A positive imbalance makes Vzz more positive, but uneven p orbitals, which aren't counted, often outweigh it.", "The gradient at Au1 and Au2 is less sure than the known error says. Those of linear gold(I) were 11 to 38% too small, and those of square-planar gold(III) up to 1.9 mm/s off, most of all where the measured one is near zero.", "The gradient at Ir is less sure than the known error says."]}, "run_times": {"this_property": ["r²SCAN single point with electric field gradients (10 atoms, 2,250 k-points): 2.5 min on 4 vCPUs (Intel Xeon).", "r²SCAN single point with electric field gradients on a coarser k-mesh as a check (10 atoms, 968 k-points): 53 s on 4 vCPUs (Intel Xeon).", "r²SCAN single point (10 atoms, 486 k-points): 27 s on 4 vCPUs (Intel Xeon).", "Together these used 15 vCPU-minutes."]}}